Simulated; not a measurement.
{"formula": "AuSe", "space_group": "C2/m", "property": "relaxed structure and ground state", "method": {"name": "revPBE+D3", "program": "dft", "in_general": "The crystal is relaxed with density functional theory in a plane-wave PAW code, using revPBE+D3, with spin. That is revPBE, a GGA functional, with the D3(BJ) correction for dispersion forces. DFT starts from a learned potential's guess (PET-MAD or PET-OMat) where that lies near the starting structure, and from the starting structure too where the guess goes far. A few collinear magnetic orders are tried wherever a moment survives, and the relaxation keeps the starting symmetry unless such an order lowers it. All this is at 0 K, for perfectly ordered crystals, without zero-point energy, spin–orbit coupling or a Hubbard U.", "caveats": ["Another known form has the same space group, so a measurement may be of that."]}, "values": {"volume_Å3_per_atom": 21.33, "density_g_per_cm3": 10.74, "formation_energy_eV_per_atom": -0.014, "band_gap_eV": 0.0, "magnetic_order": "none"}, "structure": {"cell": {"a": 7.446, "b": 3.738, "c": 6.516, "beta": 109.81}, "sites": [["Au", "2a", 0, 0, 0], ["Au", "2d", 0, 0.5, 0.5], ["Se", "4i", 0.1813, 0, 0.7448]], "relaxed_in": "revPBE+D3", "starting_structure": "a measured one from the Crystallography Open Database", "before_relaxation": {"space_group": "C2/m", "cell": {"a": 8.355, "b": 3.663, "c": 6.262, "beta": 106.03}, "sites": [["Au", "2a", 0, 0, 0], ["Au", "2d", 0, 0.5, 0.5], ["Se", "4i", 0.162, 0, 0.732]]}}, "measured": ["Measured at an unlisted temperature: a = 8.355 Å, b = 3.663 Å, c = 6.262 Å and β = 106.03° (Rabenau and Schulz, Journal of the Less Common Metals, 1976; COD 1510294). The relaxed volume is 7.4% smaller. In the measured cell, the relaxed fractional coordinates put every atom within 0.16 Å of its measured place."], "notes_on_the_results": {"notes": ["Relaxed AuSe: space group C2/m, 4 atoms in the primitive cell, 21.33 Å³ per atom, 10.74 g/cm³", "Neighbours: Au1 has 6 Se (2 at 2.47 and 4 at 3.04 Å, the nearest two 180° apart). Au2 has 6 Se (4 at 2.53 and 2 at 3.28 Å) [AuSe₄ square, angles 85 to 95°]. Se has 6 Au (3 at 2.47 to 2.53 and 3 at 3.04 to 3.28 Å). The shortest Au–Au distance is 3.74 Å.", "The strongest bonds, judged by their lengths, began as layers and now form a three-dimensional network. A bond that joins them, Au–Se, has shortened from 3.40 to 3.04 Å.", "Formation energy: −0.014 eV per atom, from fcc Au (space group Fm-3m) and trigonal Se (space group P3_121).", "Magnetism: no moments. No lower state came from starting with parallel spins.", "Band gap (revPBE+D3): none, so it is a metal. Its electrons could fill whole bands, but these overlap the next by at least 0.94 eV. The density of states at the Fermi level, averaged over about 0.1 eV, is 0.21 per eV per atom."]}, "run_times": {"this_calculation": ["revPBE+D3 single point, 4 runs (4 atoms): from 4 s (98 k-points, spin-polarised) to 8 s (400 k-points, spin-polarised, light settings) on 4 vCPUs (AMD EPYC), summing to 24 s.", "revPBE+D3 relaxation, 2 runs (4 atoms): 13 s (400 k-points, 10 steps) and 16 s (500 k-points, 7 steps) on 4 vCPUs (AMD EPYC).", "revPBE+D3 relaxation (4 atoms, 2,700 k-points, 7 steps): 16 s on 16 vCPUs (AMD EPYC).", "revPBE+D3 single point with band energies (4 atoms, 576 k-points, bands at 684 k-points): 15 s on 4 vCPUs (AMD EPYC).", "s-dftd3, D3 dispersion energies at several volumes (4 atoms): 1 s on 4 vCPUs (AMD EPYC).", "Together these used 8.9 vCPU-minutes."]}}